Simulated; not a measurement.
{"formula": "MgZr2Pd2", "space_group": "P4_2/mnm", "property": "relaxed structure and formation energy", "method": {"name": "r²SCAN", "program": "dft", "known_error": "On alloys and other crystals with few anions or none in our tests, it missed measured formation enthalpies by 0.05 eV per atom and volumes by 1.5% on average. Its competing phases and elements may have used any of our builds. Put on one zero, their energies agreed within 0.13 meV per atom in nine of ten, but about one magnetic run in fifty ended in another state."}, "notes": ["A learned potential took the relaxation's first steps, and DFT finished it. No distortion of lower symmetry was looked for, except any that an order of spins or orbitals brings, so the crystal may be unstable against one.", "The hull is built from a list of measured and predicted phases of these elements, in the same method. Most of those were relaxed by a learned potential and then loosely by DFT, which in a few left the potential's cell as it was.", "In our tests the cohesive energies of 22 transition metals missed by 0.4 eV per atom on average, and a compound carries its elements' errors in proportion.", "The states at the Fermi level are averaged over about 0.1 eV.", "A label such as Zr1 counts that element's sites, in the structure's order.", "The formation energy is relative to hcp Mg, ω-Zr (lower in r²SCAN than its usual form) and fcc Pd (ferromagnetic in r²SCAN, unlike the real metal; the moments lower that metal by about 10 meV per Pd atom).", "Our list of phases has no other structure of this formula, so none was compared."], "values": {"formation_energy_eV_per_atom": -0.592, "energy_above_hull_meV_per_atom": 0, "cohesive_energy_eV_per_atom": 4.85, "band_gap_eV": 0.0, "states_at_fermi_level_per_eV_per_atom": 0.64, "unenhanced_sommerfeld_coefficient_mJ_per_K2_per_mol_of_atoms": 1.51, "density_g_per_cm3": 7.22, "volume_Å3_per_atom": 19.31, "magnetic_order": "none", "dimensions_of_bonding": 3, "is_polar": false, "nearest_neighbours_Å": {"Zr–Pd": 2.74, "Mg–Pd": 2.98}, "neighbours": {"Mg": "4 Pd at 2.98 Å, 8 Zr (4 at 3.25 and 4 at 3.31 Å) and 2 Mg at 3.36 Å", "Zr1": "6 Pd (2 at 2.74 and 4 at 2.86 Å), 4 Mg at 3.31 Å and 3 Zr (2 at 3.36 and 1 at 3.40 Å)", "Zr2": "6 Pd (2 at 2.74 and 4 at 2.83 Å), 4 Mg at 3.25 Å and 2 Zr at 3.36 Å", "Pd": "6 Zr (2 at 2.74, 2 at 2.83 and 2 at 2.86 Å), 2 Pd at 2.79 and 3.05 Å and 2 Mg at 2.98 Å"}, "lowest_mixture_of_other_formulas": [{"formula": "Mg2Zr3Pd3", "space_group": "P6_3/mcm", "share_of_atoms": 0.8, "formation_energy_eV_per_atom": -0.559, "structure_is_by_analogy": true}, {"formula": "ZrPd", "space_group": "Cmcm", "share_of_atoms": 0.2, "formation_energy_eV_per_atom": -0.68, "structure_is_from": "the Materials Project"}], "energy_above_that_mixture_meV_per_atom": -9}, "structure": {"cell": {"a": 7.585, "c": 6.713}, "sites": [["Mg", "4d", 0, 0.5, 0.25], ["Zr", "4f", 0.1583, 0.1583, 0], ["Zr", "4g", 0.3202, 0.6798, 0], ["Pd", "8j", 0.3701, 0.3701, 0.227]], "relaxed_in": "r²SCAN", "before_relaxation": {"source": "a guess, made by putting other elements into another crystal's structure, and relaxing or resizing it with learned potentials", "space_group": "P4_2/mnm", "cell": {"a": 7.522, "c": 6.81}, "sites": [["Mg", "4d", 0, 0.5, 0.25], ["Zr", "4f", 0.1527, 0.1527, 0], ["Zr", "4g", 0.3152, 0.6848, 0], ["Pd", "8j", 0.3688, 0.3688, 0.2169]]}}, "notes_on_the_results": {"notes": ["The relaxed crystal is itself among the listed phases, one built by analogy with a form of Zr₂Pd₂In.", "No lower state came from starting with parallel or opposed spins."]}, "run_times": {"relaxation_and_ground_state": ["The learned potential PET-MAD, first guess at the structure, which DFT may not use (20 atoms): 15 s on 4 vCPUs (AMD EPYC).", "r²SCAN single point, 2 runs (20 atoms): 24 s (96 k-points, light settings) and 37 s (36 k-points, spin-polarised) on 4 vCPUs (Intel Xeon).", "r²SCAN single point, 9 runs (20 atoms): from 18 s to 42 s (both of those: 96 k-points, spin-polarised, light settings) on 16 vCPUs (Intel Xeon), summing to 3.8 min.", "r²SCAN relaxation (20 atoms, 96 k-points, 6 steps): 19 s on 16 vCPUs (Intel Xeon).", "r²SCAN single point with band energies (20 atoms, 128 k-points, bands at 77 k-points): 24 s on 16 vCPUs (Intel Xeon).", "Together these used 77 vCPU-minutes."]}}